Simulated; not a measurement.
{"formula": "Ag3Mg4F12", "space_group": "Im-3", "property": "phonon spectrum", "method": {"name": "harmonic phonons by finite displacements in r²SCAN", "program": "The DFT code for the forces and phonopy 4.13 for the interpolation, with our own scripts for the force constants and sums", "known_error": "In our tests on crystals that r²SCAN makes magnetic metals, the highest optical frequency at Γ, without any longitudinal shift, was typically 4% from the measured one and at worst 19% (12 crystals), but it gave a stable ferromagnet (hcp Co) a large imaginary mode in two programs."}, "notes": ["The force constants are from frozen waves at 3 distinct wavevectors, on a superlattice that is at least 13 Å across.", "The electrons are smeared by 0.15 eV, which weakens any anomaly that comes from the Fermi surface.", "The sums over the modes are given whether or not the crystal survives to each temperature, and leave out anharmonicity, thermal expansion, the electrons' part and the spins' part.", "The k-points can move a metal's low modes far: in our tests a denser mesh raised one by half in one metal, and made a large imaginary one real in another.", "The spectrum is that of this magnetic state, and weak moments that the real metal lacks could hide an instability.", "An instability that the Fermi surface causes between the calculated wavevectors could be missed, as could a weak one to a uniform strain.", "The Debye temperature is that of a Debye spectrum with the same mean frequency, and can lie far from the usual one, which rests on the sound waves.", "The dispersion's lines are in the reciprocal axes of the conventional cell, and run from Γ up to the wave that doubles the primitive cell. A point with * is interpolated, which is least sure for the lowest branches, and can make a real mode imaginary.", "The remaining notes are on the crystal's structure and ground state.", "Without a U, r²SCAN can turn an insulating oxide or halide with moments into a metal.", "r²SCAN can give a metal moments that are too large, or that the real one lacks, and can choose the wrong order."], "caution": "Some of these results are doubtful; see the notes after them.", "structure": {"cell": {"a": 7.762}, "sites": [["Ag", "6b", 0, 0.5, 0.5], ["Mg", "8c", 0.25, 0.25, 0.25], ["F", "24g", 0, 0.2131, 0.2924]], "relaxed_in": "r²SCAN", "starting_structure": "a calculated one from the Alexandria database"}, "values": {"has_imaginary_modes": false, "highest_frequency_cm-1": 513, "optical_frequencies_at_gamma_cm-1": [65, 65, 65, 83, 83, 89, 89, 89, 134, 134, 134, 161, 178, 178, 178, 182, 182, 182, 213, 213, 215, 215, 215, 226, 226, 226, 226, 255, 255, 285, 290, 290, 290, 299, 299, 299, 357, 357, 357, 391, 391, 391, 405, 405, 405, 450, 464, 464, 464, 478, 478, 478, 482, 482], "frequencies_at_zone_boundary_cm-1": {"N": [60, 60, 61, 73, 78, 78, 83, 87, 97, 115, 121, 128, 138, 140, 148, 150, 155, 156, 174, 181, 187, 196, 209, 218, 227, 228, 232, 248, 250, 260, 261, 265, 279, 291, 295, 297, 299, 301, 314, 314, 316, 324, 335, 383, 388, 395, 399, 427, 433, 447, 448, 471, 478, 494, 498, 502, 507], "H": [69, 69, 69, 90, 90, 90, 94, 94, 94, 106, 106, 106, 145, 145, 145, 147, 147, 147, 159, 166, 166, 208, 208, 208, 218, 218, 229, 229, 229, 243, 267, 267, 267, 271, 271, 271, 316, 316, 316, 357, 357, 376, 376, 376, 390, 390, 391, 438, 438, 438, 463, 463, 463, 484, 484, 484, 488]}, "dispersion_cm-1": {"(ζ, 0, 0)": {"ζ = 0": [0, 0, 0, 65, 65, 65, 83, 83, 89, 89, 89, 134, 134, 134, 161, 178, 178, 178, 182, 182, 182, 213, 213, 215, 215, 215, 226, 226, 226, 226, 255, 255, 285, 290, 290, 290, 299, 299, 299, 357, 357, 357, 391, 391, 391, 405, 405, 405, 450, 464, 464, 464, 478, 478, 478, 482, 482], "ζ = 1/2*": [54, 57, 63, 73, 74, 79, 85, 92, 97, 109, 111, 124, 124, 135, 149, 153, 155, 167, 175, 186, 186, 195, 202, 214, 218, 221, 229, 231, 253, 257, 257, 269, 277, 278, 283, 293, 299, 307, 313, 318, 325, 357, 386, 387, 392, 398, 404, 404, 413, 461, 471, 475, 476, 483, 486, 489, 497], "ζ = 1": [69, 69, 69, 90, 90, 90, 94, 94, 94, 106, 106, 106, 145, 145, 145, 147, 147, 147, 159, 166, 166, 208, 208, 208, 218, 218, 229, 229, 229, 243, 267, 267, 267, 271, 271, 271, 316, 316, 316, 357, 357, 376, 376, 376, 390, 390, 391, 438, 438, 438, 463, 463, 463, 484, 484, 484, 488]}, "(ζ, ζ, 0)": {"ζ = 0": [0, 0, 0, 65, 65, 65, 83, 83, 89, 89, 89, 134, 134, 134, 161, 178, 178, 178, 182, 182, 182, 213, 213, 215, 215, 215, 226, 226, 226, 226, 255, 255, 285, 290, 290, 290, 299, 299, 299, 357, 357, 357, 391, 391, 391, 405, 405, 405, 450, 464, 464, 464, 478, 478, 478, 482, 482], "ζ = 1/4*": [41, 43, 61, 67, 68, 75, 84, 86, 89, 103, 116, 123, 127, 138, 144, 158, 165, 168, 185, 189, 192, 201, 208, 213, 222, 225, 225, 240, 245, 252, 252, 257, 263, 286, 288, 293, 296, 301, 309, 345, 349, 349, 364, 384, 389, 394, 399, 412, 437, 455, 467, 471, 478, 482, 489, 492, 497], "ζ = 1/2": [60, 60, 61, 73, 78, 78, 83, 87, 97, 115, 121, 128, 138, 140, 148, 150, 155, 156, 174, 181, 187, 196, 209, 218, 227, 228, 232, 248, 250, 260, 261, 265, 279, 291, 295, 297, 299, 301, 314, 314, 316, 324, 335, 383, 388, 395, 399, 427, 433, 447, 448, 471, 478, 494, 498, 502, 507]}, "(ζ, ζ, ζ)": {"ζ = 0": [0, 0, 0, 65, 65, 65, 83, 83, 89, 89, 89, 134, 134, 134, 161, 178, 178, 178, 182, 182, 182, 213, 213, 215, 215, 215, 226, 226, 226, 226, 255, 255, 285, 290, 290, 290, 299, 299, 299, 357, 357, 357, 391, 391, 391, 405, 405, 405, 450, 464, 464, 464, 478, 478, 478, 482, 482], "ζ = 1/2*": [62, 62, 62, 73, 74, 74, 86, 86, 86, 120, 120, 120, 142, 142, 142, 159, 159, 181, 181, 181, 183, 213, 213, 213, 233, 233, 233, 254, 254, 272, 272, 272, 273, 286, 286, 286, 306, 306, 306, 322, 324, 324, 324, 329, 329, 426, 426, 426, 446, 446, 446, 449, 449, 505, 513, 513, 513], "ζ = 1": [69, 69, 69, 90, 90, 90, 94, 94, 94, 106, 106, 106, 145, 145, 145, 147, 147, 147, 159, 166, 166, 208, 208, 208, 218, 218, 229, 229, 229, 243, 267, 267, 267, 271, 271, 271, 316, 316, 316, 357, 357, 376, 376, 376, 390, 390, 391, 438, 438, 438, 463, 463, 463, 484, 484, 484, 488]}}, "density_of_states": {"bin_width_cm-1": 40, "percent_of_modes": [0, 9, 9, 11, 9, 10, 10, 11, 6, 5, 6, 7, 7]}, "mean_frequency_cm-1": 258, "mean_frequency_by_element_cm-1": {"Ag": 103, "Mg": 336, "F": 270}, "debye_temperature_of_the_mean_frequency_K": 494, "widest_gap_cm-1": 0, "zero_point_energy_meV_per_atom": 47.9, "vibrational_free_energy_meV_per_atom": {"50 K": 48, "100 K": 45, "200 K": 32, "298 K": 10, "600 K": -98, "1000 K": -298}, "vibrational_entropy_J_per_K_mol_atoms": {"50 K": 2.2, "100 K": 7.4, "200 K": 17.6, "298 K": 25.6, "600 K": 41.7, "1000 K": 54.1}, "isochoric_heat_capacity_J_per_K_mol_atoms": {"50 K": 4.5, "100 K": 10.8, "200 K": 18.4, "298 K": 21.5, "600 K": 24.0, "1000 K": 24.6}, "isochoric_specific_heat_at_298_K_J_per_g_K": 0.629, "mean_on_site_force_constant_N_per_m": {"Ag": 96, "Mg": 179, "F": 99}, "rms_displacement_along_one_axis_at_298_K_Å": {"Ag": 0.107, "Mg": 0.081, "F": 0.111}, "rms_displacement_along_one_axis_at_0_K_Å": {"Ag": 0.044, "Mg": 0.05, "F": 0.065}}, "ground_state": {"method": "r²SCAN", "program": "dft", "energy_above_hull_meV_per_atom": 22, "magnetic_order": "ferromagnetic", "kind_of_order_is_decided_in_this_method": false}, "notes_on_the_results": {"notes": ["The zone's boundary is listed only where a wave doubles the cell. The softest mode there has 87% of its kinetic energy on Ag and 10% on F, and moves the atoms mostly across the wavevector. Ag moves furthest.", "The spectrum has no gap wider than 6 cm⁻¹.", "It's calculated as a metal, without LO–TO splitting, so if the real crystal has a gap, the top of each band of modes may be too low.", "The forces are those of its calculated ferromagnetic order at 0 K.", "The remaining notes are on the crystal's structure and ground state.", "The magnetic order is undecided, since the lowest states are too close to rank with confidence."]}, "run_times": {"this_property": ["r²SCAN single point (19 atoms, 6×6×6 k-mesh, spin-polarised): 29 s on 4 vCPUs (AMD EPYC).", "r²SCAN single point, 28 runs (spin-polarised): from 39 s (19 atoms, 6×6×6 k-mesh) to 2.7 min (38 atoms, 108 k-points) on 16 vCPUs (AMD EPYC), summing to 50 min.", "phonopy, phonon spectrum and thermal properties from given force constants (19 atoms): 2 s on 4 vCPUs (AMD EPYC).", "phonopy, phonon density of states from given force constants (19 atoms): 2 s on 4 vCPUs (AMD EPYC).", "phonopy, phonon dispersion from given force constants (19 atoms): 1 s on 4 vCPUs (AMD EPYC).", "Together these used 13 vCPU-hours."]}}